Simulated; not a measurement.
{"formula": "Ir2B3", "space_group": "C2/m", "property": "orbital make-up of the electronic states", "method": {"name": "r²SCAN, with Löwdin's projections of the states", "program": "our DFT code", "known_error": "In our tests on 61 crystals, our DFT code and VASP agreed within 0.05 eV on a centre and 1 point on a share nine times in ten, but another choice of orbitals often changes a share by 10 to 60% of itself, and typically moves a centre by 0.1 eV, or by 0.3 for an early metal's d and 0.7 for a metal's p."}, "notes": ["Our DFT code projects the states on free atoms' orbitals, made orthogonal by Löwdin's method, and our own script averages over energy, so counts and shares are approximate.", "A shell's centre is the mean energy of the middle 80% of its filled states, over all its element's atoms, and its marks are the means around their 10% and 90% points. Its count includes its share of the bonds, so a formally empty shell has one too.", "Energies are from the Fermi level, and states are counted down to −12 eV, or −17 for B 2p. A shell may have gaps between its marks, so its centre is a mean and needn't be a level. Weight in a distant band can pull a mark far out, and the centre too.", "Densities of states are of both spins, and are converged to about 5%, except beside narrow peaks and in dips. Those at the Fermi level are averaged over about 0.1 eV, so beside a steep edge they take in its tail.", "The rest of the states lies in shells that aren't named, such as most elements' outer s, or in no orbital, as between the atoms. Most metals' empty p shells aren't projected on, so their neighbours' counts and shares take in part of that weight.", "These states are calculated without spin–orbit coupling, which would split Ir 5d."], "values": {"filled_shells": {"Ir 5d": {"electrons_per_atom": 7.7, "centre_eV": -4.7, "lower_mark_eV": -8.2, "upper_mark_eV": -1.8}, "B 2p": {"electrons_per_atom": 2.4, "centre_eV": -6.53, "lower_mark_eV": -11.3, "upper_mark_eV": -2.5}}, "states_at_the_fermi_level_per_eV_per_atom": 0.3, "mean_states_per_eV_per_atom_in_ranges_from_the_fermi_level": {"−1.5 to 0 eV": 0.21, "−0.3 to 0 eV": 0.3, "0 to 0.3 eV": 0.25, "0 to 1.5 eV": 0.29}, "shares_at_the_fermi_level_percent": {"Ir 5d": 59, "B 2p": 32, "the rest": 10}, "states_at_the_fermi_level_per_eV_per_atom_of_its_element": {"Ir 5d": 0.44, "B 2p": 0.16}}, "structure": {"cell": {"a": 10.423, "b": 3.157, "c": 6.126, "beta": 90.39}, "sites": [["Ir", "4i", 0.1026, 0, 0.1456], ["Ir", "4i", 0.3591, 0, 0.2984], ["B", "4i", 0.1735, 0, 0.4748], ["B", "4i", 0.2628, 0, 0.9287], ["B", "4i", 0.442, 0, 0.6169]], "relaxed_in": "r²SCAN", "starting_structure": "a calculated one from the Materials Project"}, "ground_state": {"method": "r²SCAN", "program": "our DFT code", "energy_above_hull_meV_per_atom": 105, "magnetic_order": "none"}, "notes_on_the_results": {"notes": ["Within 1.5 eV of the Fermi level the density of states, per eV and atom and averaged over about 0.1 eV, is highest (0.47) at the lower end of that range. Within 1.5 eV of the Fermi level it is lowest (0.11) at −0.85 eV.", "The remaining notes are on the crystal's structure and ground state.", "Another structure of this formula, one from Alexandria in space group P6_3/mmc, lies 41 meV per atom below the crystal."]}, "run_times": {"this_property": ["Our DFT code, r²SCAN single point with density of states (10 atoms, 864 k-points, 5,324-point k-mesh for the density of states): 40 s on 16 vCPUs (AMD EPYC)."]}}